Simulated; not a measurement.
{"formula": "NbO2F", "space_group": "P-1", "property": "electric field gradients and quadrupole couplings", "method": {"name": "r²SCAN", "program": "dft", "known_error": "In our tests on 74 crystals, 83 quadrupole couplings of various elements lay typically 10% from the measured ones, and within 25% four times in five, though small ones can be far off."}, "notes": ["The gradients are for atoms at rest. Vzz is the tensor's principal value of largest size. A coupling is the size of eQVzz/h, for the isotope's tabulated quadrupole moment Q (Stone, IAEA, INDC(NDS)-0833, 2021). A site's number counts its element's sites in the structure's order.", "The remaining notes are on the crystal's structure and ground state.", "The gap in r²SCAN is typically 20 to 30% too narrow, by our tests."], "caution": "Some of these results are doubtful; see the notes after them.", "values": {"sites": {"Nb1": {"Vzz_1e21_V_per_m2": 13.8, "asymmetry": 0.7, "Vzz_axis": "at 86° to its shortest bond (to O)", "isotope": "93Nb", "quadrupole_coupling_size_MHz": 107, "highest_NQR_line_MHz": 17.1}, "Nb2": {"Vzz_1e21_V_per_m2": 25.8, "asymmetry": 0.54, "Vzz_axis": "towards a neighbouring F", "isotope": "93Nb", "quadrupole_coupling_size_MHz": 200, "highest_NQR_line_MHz": 32.5}, "Nb3": {"Vzz_1e21_V_per_m2": 23.4, "asymmetry": 0.29, "Vzz_axis": "towards a neighbouring F", "isotope": "93Nb", "quadrupole_coupling_size_MHz": 181, "highest_NQR_line_MHz": 30.0}, "O1": {"Vzz_1e21_V_per_m2": 3.34, "asymmetry": 0.69, "isotope": "17O", "quadrupole_coupling_size_MHz": 2.07, "highest_NQR_line_MHz": 0.576}, "O2": {"Vzz_1e21_V_per_m2": 3.03, "asymmetry": 0.73, "isotope": "17O", "quadrupole_coupling_size_MHz": 1.87, "highest_NQR_line_MHz": 0.518}, "O3": {"Vzz_1e21_V_per_m2": 2.76, "asymmetry": 0.32, "isotope": "17O", "quadrupole_coupling_size_MHz": 1.71, "highest_NQR_line_MHz": 0.503}, "O4": {"Vzz_1e21_V_per_m2": -4.17, "asymmetry": 0.69, "isotope": "17O", "quadrupole_coupling_size_MHz": 2.58, "highest_NQR_line_MHz": 0.718}, "O5": {"Vzz_1e21_V_per_m2": -2.35, "asymmetry": 0.64, "isotope": "17O", "quadrupole_coupling_size_MHz": 1.46, "highest_NQR_line_MHz": 0.409}, "O6": {"Vzz_1e21_V_per_m2": -3.61, "asymmetry": 0.84, "isotope": "17O", "quadrupole_coupling_size_MHz": 2.23, "highest_NQR_line_MHz": 0.606}, "O7": {"Vzz_1e21_V_per_m2": -2.97, "asymmetry": 0.86, "isotope": "17O", "quadrupole_coupling_size_MHz": 1.84, "highest_NQR_line_MHz": 0.497}, "O8": {"Vzz_1e21_V_per_m2": -3.32, "asymmetry": 0.41, "isotope": "17O", "quadrupole_coupling_size_MHz": 2.06, "highest_NQR_line_MHz": 0.599}, "F1": {"Vzz_1e21_V_per_m2": 9.13, "asymmetry": 0.42}, "F2": {"Vzz_1e21_V_per_m2": 11.5, "asymmetry": 0.23}, "F3": {"Vzz_1e21_V_per_m2": 11.4, "asymmetry": 0.16}, "F4": {"Vzz_1e21_V_per_m2": 10.2, "asymmetry": 0.04}}}, "structure": {"cell": {"a": 5.472, "b": 5.577, "c": 13.614, "alpha": 87.02, "beta": 88.96, "gamma": 61.5}, "sites": [["Nb", "2i", 0.1235, 0.2064, 0.917], ["Nb", "2i", 0.1787, 0.1608, 0.4166], ["Nb", "2i", 0.4712, 0.5158, 0.7508], ["O", "1a", 0, 0, 0], ["O", "1b", 0, 0, 0.5], ["O", "1c", 0, 0.5, 0], ["O", "1f", 0.5, 0, 0.5], ["O", "2i", 0.1613, 0.6618, 0.1702], ["O", "2i", 0.1624, 0.6752, 0.6692], ["O", "2i", 0.324, 0.345, 0.3353], ["O", "2i", 0.3624, 0.3035, 0.8315], ["F", "1d", 0.5, 0, 0], ["F", "1g", 0, 0.5, 0.5], ["F", "2i", 0.3409, 0.8287, 0.336], ["F", "2i", 0.3336, 0.8254, 0.8371]], "relaxed_in": "r²SCAN", "starting_structure": "a calculated one from the Materials Project"}, "ground_state": {"method": "r²SCAN", "program": "dft", "energy_above_hull_meV_per_atom": 95, "magnetic_order": "none"}, "notes_on_the_results": {"notes": ["By Löwdin's projections, Nb1's d orbitals hold 2.94 electrons, and dxy + dx²−y² − (dxz + dyz)/2 − dz² is +0.13, with z along the axis of Vzz; Nb2's d orbitals hold 2.87 electrons, and dxy + dx²−y² − (dxz + dyz)/2 − dz² is +0.28, with z along the axis of Vzz; Nb3's d orbitals hold 2.89 electrons, and dxy + dx²−y² − (dxz + dyz)/2 − dz² is +0.27, with z along the axis of Vzz. These counts move charge from anions to cations, so they compare only between sites with like neighbours, and to about 0.03 electron. A positive imbalance makes Vzz more positive, but uneven p orbitals, which aren't counted, often outweigh it.", "Where the asymmetry is near 1, Vzz's sign and axis say little.", "The remaining notes are on the crystal's structure and ground state.", "The crystal lies 95 meV per atom above another structure of this formula, one from our own calculations in space group P3_121."]}, "run_times": {"this_property": ["r²SCAN single point with electric field gradients (24 atoms, 140 k-points): 30 s on 16 vCPUs (Intel Xeon).", "r²SCAN single point (24 atoms, 140 k-points): 25 s on 16 vCPUs (Intel Xeon).", "Together these used 15 vCPU-minutes."]}}